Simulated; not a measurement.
{"formula": "CrNbO4", "space_group": "Pbcn", "property": "electric field gradients and quadrupole couplings", "method": {"name": "r²SCAN+U (U = 1 eV on Cr)", "program": "dft", "known_error": "In our tests on 74 crystals, none a known magnet or with a U, 83 quadrupole couplings lay typically 10% from the measured ones, but small ones can be far off, and in four salts with nearly degenerate d orbitals Fe's Mössbauer splittings were mostly 1.6 to 3 times too large."}, "notes": ["The gradients are for atoms at rest. Vzz is the tensor's principal value of largest size. A coupling is the size of eQVzz/h, for the isotope's tabulated quadrupole moment Q (Stone, IAEA, INDC(NDS)-0833, 2021). A site's number counts its element's sites in the structure's order.", "The gradients are those of the magnetic state, whose order, uneven filling of the orbitals or slight distortion can give a site a gradient or an asymmetry that the structure's symmetry forbids. Where it makes a site's atoms differ, the largest is given. An NQR line leaves out the hyperfine field of that order, which would split it.", "The remaining notes are on the crystal's structure and ground state.", "In our tests on oxides, the gap in r²SCAN with a U missed measured ones by 0.5 eV on average, and was about as often too wide as too narrow.", "r²SCAN+U can choose the wrong magnetic order, or give one to a crystal that really has none."], "caution": "Some of these results are doubtful; see the notes after them.", "values": {"sites": {"Cr": {"Vzz_1e21_V_per_m2": -0.86, "asymmetry": 0.62, "isotope": "53Cr", "quadrupole_coupling_size_MHz": 3.11, "highest_NQR_line_MHz": 1.65}, "Nb": {"Vzz_1e21_V_per_m2": -3.83, "asymmetry": 0.99, "isotope": "93Nb", "quadrupole_coupling_size_MHz": 29.6, "highest_NQR_line_MHz": 4.52}, "O1": {"Vzz_1e21_V_per_m2": -4.27, "asymmetry": 0.87, "isotope": "17O", "quadrupole_coupling_size_MHz": 2.64, "highest_NQR_line_MHz": 0.713}, "O2": {"Vzz_1e21_V_per_m2": -3.86, "asymmetry": 0.14, "isotope": "17O", "quadrupole_coupling_size_MHz": 2.39, "highest_NQR_line_MHz": 0.715}}}, "structure": {"cell": {"a": 4.514, "b": 11.574, "c": 4.868}, "sites": [["Cr", "4c", 0, 0.0645, 0.25], ["Nb", "4c", 0, 0.3283, 0.25], ["O", "8d", 0.2289, 0.1899, 0.0768], ["O", "8d", 0.2425, 0.0612, 0.5836]], "relaxed_in": "r²SCAN+U (U = 1 eV on Cr)", "starting_structure": "a calculated one from the Materials Project"}, "ground_state": {"method": "r²SCAN+U", "program": "dft", "energy_above_hull_meV_per_atom": 0, "magnetic_order": "antiferromagnetic"}, "notes_on_the_results": {"notes": ["By Löwdin's projections, Nb's d orbitals hold 2.96 electrons, and dxy + dx²−y² − (dxz + dyz)/2 − dz² is −0.09, with z along the axis of Vzz. These counts move charge from anions to cations, so they compare only between sites with like neighbours, and to about 0.03 electron. A positive imbalance makes Vzz more positive, but uneven p orbitals, which aren't counted, often outweigh it.", "Where the asymmetry is near 1, Vzz's sign and axis say little."]}, "run_times": {"this_property": ["r²SCAN+U single point with electric field gradients (24 atoms, 168 k-points, spin-polarised): 40 s on 16 vCPUs (AMD EPYC).", "r²SCAN+U single point (24 atoms, 168 k-points, spin-polarised): 58 s on 16 vCPUs (AMD EPYC).", "Together these used 26 vCPU-minutes."]}}